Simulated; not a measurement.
{"material": "amorphous Zr₀.₈Hf₀.₂O₁.₂₂N₀.₅₂ on Ge", "family": "amorphous insulators on silicon, germanium and other cubic channels", "design": {"channel": "Ge", "host": "Zr", "guest": "Hf", "share": 0.2, "nitrogen": 0.3}, "what": "one cell of amorphous Zr₀.₈Hf₀.₂O₁.₂₂N₀.₅₂", "formula": "Hf7Zr28N18O43", "method": "Quenched from the melt with the learned potential PET-MAD, which also gave the vibrations, and relaxed with its cell in r²SCAN (our DFT code). The gap with vibrations is from one snapshot, so its difference from the gap at rest is noisy. A gap is at Γ. It passes over one filled level for every 20 anions, and up to as many empty ones that are spread over fewer than ten atoms. The optical permittivity is from r²SCAN in VASP.", "check_against_measurements": {"summary": "This method failed its check, against internal photoemission from one group on 12 channels and photoemission from seven groups on silicon. Between channels, a change in the insulator's conduction edge over the channel's valence edge was 0.68 eV off (root mean square), where 0.5 was allowed and predicting no change gives 0.70. A change of insulator was 0.69 eV off for electrons, against 0.64, and 0.87 for holes, against 0.92. Without silica, both were about twice as far off as predicting no change. Against internal photoemission, the conduction edges of insulators other than silica lay 0.5 eV too low on silicon, on average, and 0.5 eV too high on germanium. Barriers for holes were 0.7 eV too high on average, and Al₂O₃'s and HfO₂'s on silicon 0.9 to 2.3 eV too high. Nine of the alloy channels weren't compared, SiGe among them. The channel's gap, which the barrier for electrons subtracts, is unchecked, as are the density, the permittivity and the bonds.", "properties": {}}, "caveats": ["By our own rule, a cell is partly crystallised if its cations' strongest Bragg peak is over half a perfect crystal's. Glassy ones have 0.15 to 0.4 of it, and some lie between.", "The hybrid's gaps of these glasses can miss those of real films by about 2 eV either way. Silica's is 9.9 eV against a measured 8.9 (Afanas'ev and Stesmans, 2000)."], "quench_ps": 14.1, "partly_crystallised": false, "density_g_cm3": 5.964, "optical_permittivity_zz": 5.186, "gap_ev": {"r2scan": 3.018, "hse06": 3.836, "dielectric_dependent_pbe0": 4.131, "dielectric_dependent_pbe0_with_vibrations": 3.865}, "cations": {"Hf": {"anions_around": 5.857, "median_bond_angstrom": 2.102}, "Zr": {"anions_around": 6.107, "median_bond_angstrom": 2.148}}, "largest_force_left_ev_angstrom": 0.037, "structure_from_learned_potential": {"lattice_angstrom": [[11.002, 0.0, 0.0], [0.0, 11.002, 0.0], [0.0, 0.0, 11.002]], "sites_fractional": [["O", 0.4177, 0.3073, 0.4112], ["Zr", 0.2742, 0.6857, 0.3578], ["O", 0.743, 0.9568, 0.5569], ["O", 0.0205, 0.3796, 0.7736], ["Zr", 0.6045, 0.3782, 0.0031], ["Zr", 0.3588, 0.6491, 0.0766], ["N", 0.5775, 0.074, 0.3328], ["N", 0.978, 0.6393, 0.9327], ["O", 0.7315, 0.7963, 0.1262], ["O", 0.2204, 0.8637, 0.3674], ["Zr", 0.0844, 0.2318, 0.8919], ["O", 0.2692, 0.6238, 0.9106], ["Zr", 0.0899, 0.7272, 0.5707], ["O", 0.9389, 0.0844, 0.5013], ["Zr", 0.3317, 0.6603, 0.7175], ["Zr", 0.0272, 0.5223, 0.2884], ["Zr", 0.392, 0.1062, 0.8339], ["N", 0.1415, 0.5807, 0.4415], ["Zr", 0.8516, 0.5297, 0.0525], ["N", 0.4732, 0.2191, 0.9686], ["Zr", 0.4878, 0.1423, 0.4809], ["Hf", 0.4729, 0.4163, 0.2647], ["O", 0.5853, 0.2964, 0.1745], ["O", 0.8698, 0.9855, 0.2966], ["O", 0.5078, 0.9596, 0.848], ["O", 0.7249, 0.8335, 0.8479], ["N", 0.9514, 0.7735, 0.4394], ["N", 0.2078, 0.5152, 0.6848], ["Zr", 0.977, 0.2298, 0.217], ["N", 0.4369, 0.4642, 0.0433], ["Hf", 0.6384, 0.2276, 0.7056], ["N", 0.5082, 0.7447, 0.063], ["N", 0.9544, 0.611, 0.661], ["O", 0.8316, 0.2517, 0.7038], ["N", 0.9063, 0.4782, 0.4366], ["O", 0.1802, 0.6099, 0.1909], ["O", 0.2182, 0.0954, 0.9457], ["O", 0.699, 0.0632, 0.7519], ["Zr", 0.8745, 0.0583, 0.6667], ["Zr", 0.3242, 0.3255, 0.0194], ["Zr", 0.7485, 0.3686, 0.4355], ["Hf", 0.6121, 0.6657, 0.202], ["N", 0.3075, 0.7345, 0.548], ["O", 0.7495, 0.5829, 0.8432], ["O", 0.9361, 0.4076, 0.161], ["Zr", 0.0459, 0.9636, 0.3895], ["O", 0.0401, 0.8717, 0.2019], ["Zr", 0.6149, 0.8751, 0.9882], ["Zr", 0.0787, 0.7359, 0.0807], ["N", 0.6667, 0.2172, 0.5231], ["O", 0.638, 0.0291, 0.0725], ["O", 0.1575, 0.7571, 0.7502], ["O", 0.1151, 0.9225, 0.5689], ["O", 0.2833, 0.9823, 0.7266], ["O", 0.3241, 0.2986, 0.2031], ["Zr", 0.076, 0.4449, 0.5603], ["Hf", 0.6113, 0.5741, 0.7175], ["O", 0.0295, 0.1048, 0.77], ["N", 0.1169, 0.1042, 0.2748], ["O", 0.1472, 0.398, 0.9791], ["Hf", 0.5182, 0.1213, 0.1585], ["O", 0.488, 0.9615, 0.574], ["O", 0.0952, 0.3447, 0.3084], ["O", 0.7261, 0.4778, 0.6054], ["O", 0.31, 0.0851, 0.447], ["O", 0.3561, 0.0426, 0.1492], ["Hf", 0.3259, 0.3529, 0.6616], ["Zr", 0.826, 0.6455, 0.5025], ["O", 0.939, 0.8896, 0.735], ["O", 0.722, 0.7078, 0.3529], ["O", 0.0834, 0.8947, 0.9688], ["N", 0.4542, 0.2028, 0.6778], ["O", 0.0053, 0.1779, 0.0444], ["Zr", 0.1181, 0.9371, 0.7966], ["N", 0.6769, 0.5239, 0.1085], ["Zr", 0.3044, 0.9245, 0.5442], ["N", 0.1961, 0.3064, 0.5391], ["Zr", 0.1164, 0.5335, 0.85], ["O", 0.4461, 0.5032, 0.6729], ["O", 0.8154, 0.3738, 0.9472], ["O", 0.628, 0.388, 0.8048], ["O", 0.2553, 0.8116, 0.1049], ["Zr", 0.6187, 0.8929, 0.6907], ["Zr", 0.7486, 0.0736, 0.4046], ["Zr", 0.8381, 0.4199, 0.7718], ["Zr", 0.8722, 0.724, 0.7955], ["N", 0.4282, 0.6072, 0.268], ["Hf", 0.2351, 0.2361, 0.3652], ["O", 0.7139, 0.7189, 0.6387], ["O", 0.623, 0.4637, 0.3594], ["O", 0.2675, 0.2802, 0.8197], ["O", 0.5066, 0.7261, 0.7448], ["Zr", 0.8594, 0.802, 0.2606], ["O", 0.8226, 0.2346, 0.322], ["Zr", 0.1893, 0.9919, 0.1166], ["N", 0.937, 0.6495, 0.1805]]}, "structure_after_r2scan": {"lattice_angstrom": [[11.266, 0.097, 0.078], [0.097, 10.962, 0.241], [0.078, 0.241, 10.701]], "sites_fractional": [["O", 0.4079, 0.3186, 0.4327], ["Zr", 0.2682, 0.6938, 0.3387], ["O", 0.7403, 0.9618, 0.562], ["O", 0.0181, 0.3847, 0.769], ["Zr", 0.6082, 0.3796, 0.0118], ["Zr", 0.3647, 0.6422, 0.0713], ["N", 0.5816, 0.0726, 0.339], ["N", 0.9781, 0.6483, 0.9317], ["O", 0.7286, 0.7883, 0.125], ["O", 0.211, 0.8804, 0.36], ["Zr", 0.0943, 0.2318, 0.887], ["O", 0.272, 0.6234, 0.9044], ["Zr", 0.0919, 0.7233, 0.5632], ["O", 0.9339, 0.0836, 0.5058], ["Zr", 0.3363, 0.6524, 0.7069], ["Zr", 0.0294, 0.5184, 0.2823], ["Zr", 0.3882, 0.1052, 0.8388], ["N", 0.1372, 0.586, 0.4313], ["Zr", 0.8431, 0.5414, 0.0528], ["N", 0.4756, 0.2187, 0.9681], ["Zr", 0.4892, 0.1415, 0.4855], ["Hf", 0.4688, 0.4136, 0.27], ["O", 0.5867, 0.2934, 0.1834], ["O", 0.8674, 0.9913, 0.2913], ["O", 0.5035, 0.9575, 0.8488], ["O", 0.7174, 0.8294, 0.8485], ["N", 0.9493, 0.78, 0.4406], ["N", 0.2129, 0.5113, 0.6764], ["Zr", 0.9742, 0.2329, 0.2082], ["N", 0.4384, 0.4595, 0.052], ["Hf", 0.6346, 0.2289, 0.7126], ["N", 0.5067, 0.7441, 0.0697], ["N", 0.959, 0.6118, 0.6634], ["O", 0.8262, 0.2501, 0.7147], ["N", 0.9112, 0.4712, 0.4422], ["O", 0.1748, 0.591, 0.1747], ["O", 0.2284, 0.1221, 0.977], ["O", 0.6953, 0.0622, 0.7586], ["Zr", 0.8701, 0.0632, 0.6782], ["Zr", 0.3267, 0.3229, 0.0153], ["Zr", 0.7487, 0.3739, 0.4293], ["Hf", 0.6085, 0.6592, 0.2159], ["N", 0.3037, 0.7375, 0.5345], ["O", 0.7505, 0.582, 0.845], ["O", 0.9265, 0.4144, 0.1615], ["Zr", 0.0348, 0.9645, 0.3906], ["O", 0.0352, 0.8722, 0.197], ["Zr", 0.6116, 0.8758, 0.9931], ["Zr", 0.083, 0.7347, 0.0811], ["N", 0.6665, 0.2241, 0.5242], ["O", 0.6379, 0.0291, 0.0759], ["O", 0.1556, 0.7457, 0.7465], ["O", 0.1148, 0.9207, 0.5709], ["O", 0.2774, 0.9876, 0.7273], ["O", 0.3402, 0.2801, 0.2069], ["Zr", 0.0738, 0.4411, 0.5641], ["Hf", 0.612, 0.5734, 0.7166], ["O", 0.0324, 0.102, 0.7731], ["N", 0.1154, 0.1053, 0.2734], ["O", 0.1547, 0.3975, 0.967], ["Hf", 0.5171, 0.1185, 0.1608], ["O", 0.4811, 0.9589, 0.5737], ["O", 0.1007, 0.3427, 0.2842], ["O", 0.7292, 0.4818, 0.6035], ["O", 0.3208, 0.0871, 0.4359], ["O", 0.3726, 0.0172, 0.1544], ["Hf", 0.332, 0.3539, 0.6399], ["Zr", 0.8319, 0.6431, 0.5063], ["O", 0.9363, 0.8923, 0.7456], ["O", 0.7273, 0.7058, 0.357], ["O", 0.127, 0.8967, 0.9711], ["N", 0.4588, 0.1996, 0.6785], ["O", 0.9927, 0.1911, 0.0328], ["Zr", 0.117, 0.9286, 0.787], ["N", 0.6723, 0.5276, 0.1105], ["Zr", 0.3, 0.9275, 0.5377], ["N", 0.1881, 0.3032, 0.5359], ["Zr", 0.1147, 0.544, 0.8413], ["O", 0.4507, 0.5024, 0.6654], ["O", 0.8082, 0.3787, 0.9569], ["O", 0.628, 0.3908, 0.8074], ["O", 0.2578, 0.7908, 0.1438], ["Zr", 0.6147, 0.8927, 0.6907], ["Zr", 0.7487, 0.0794, 0.4049], ["Zr", 0.8368, 0.4177, 0.7761], ["Zr", 0.8656, 0.7262, 0.794], ["N", 0.4203, 0.6008, 0.2696], ["Hf", 0.2299, 0.2347, 0.3612], ["O", 0.7151, 0.7194, 0.6373], ["O", 0.6175, 0.473, 0.3552], ["O", 0.2758, 0.2762, 0.8071], ["O", 0.5046, 0.7225, 0.7396], ["Zr", 0.8573, 0.8065, 0.2552], ["O", 0.8219, 0.2403, 0.3193], ["Zr", 0.2046, 0.9832, 0.1376], ["N", 0.938, 0.654, 0.1805]]}, "run_times": ["r²SCAN and HSE06 on the channel's crystal in our DFT code (8 atoms): 44 s on 16 vCPUs (Intel Xeon).", "melt, quench and vibrations of the glass with PET-MAD, 6 runs (96 atoms): 1,234 to 2,062 s each on 4 vCPUs (AMD EPYC, Intel Xeon).", "r²SCAN relaxation of the glass in our DFT code, 6 runs (96 atoms): 210 to 703 s each on 16 vCPUs (AMD EPYC, Intel Xeon).", "levels of the glass in our DFT code, once with HSE06 and twice with dielectric-dependent PBE0, 6 runs (96 atoms): 245 to 537 s each on 16 vCPUs (AMD EPYC, Intel Xeon).", "melt and quench of the insulator on the channel with PET-MAD, 10 runs (228 atoms): 616 to 1,154 s each on 16 vCPUs (AMD EPYC, Intel Xeon).", "r²SCAN relaxation of the stack in our DFT code, 10 runs (228 atoms): 273 to 1,086 s each on 16 vCPUs (AMD EPYC, Intel Xeon)."]}